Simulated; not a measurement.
{"formula": "Ba2SrAu2", "space_group": "P4/mbm", "property": "Mössbauer parameters", "of": {"nucleus": "197Au"}, "method": {"name": "r²SCAN", "program": "dft", "known_error": "Those of linear gold(I) were 11 to 38% too small, and those of square-planar gold(III) up to 1.9 mm/s off, most of all where the measured one is near zero."}, "notes": ["Spin–orbit coupling is left out, which can move the gradients at and beside Au. In our tests it moved some heavy elements' by next to nothing, and Bi's in Bi₂Se₃ by over half.", "Where the asymmetry is near 1, the signs and Vzz's axis say little.", "The line was fitted to shifts from −1.47 to +2.45 mm/s, so one outside that range may be further off."], "structure": {"cell": {"a": 8.8, "c": 4.646}, "sites": [["Ba", "4g", 0.1555, 0.6555, 0], ["Sr", "2b", 0, 0, 0.5], ["Au", "4h", 0.3555, 0.8555, 0.5]], "relaxed_in": "r²SCAN", "starting_structure": "a calculated one from the Open Quantum Materials Database"}, "values": {"sites": {"Au": {"isomer_shift_mm_per_s": null, "quadrupole_splitting_mm_per_s": -0.27, "Vzz_1e21_V_per_m2": -2.26, "asymmetry": 0.88, "Vzz_axis": "at right angles to c"}}}, "ground_state": {"method": "r²SCAN", "program": "dft", "energy_above_hull_meV_per_atom": 16, "magnetic_order": "none"}, "notes_on_the_results": {"notes": ["The parameters are for atoms at rest. Velocities are for the γ ray of 77.3 keV. The splitting has the sign of eQVzz, for the ground level's tabulated quadrupole moment Q of +547 mb (Stone, IAEA, INDC(NDS)-0833, 2021).", "At Au the isomer shift comes out as +7.34 mm/s.", "At Au, a coarser mesh of k-points changes the quadrupole splitting by 0.02 mm/s.", "By Löwdin's projections in the DFT code, Au's d orbitals hold 9.72 electrons, and dxy + dx²−y² − (dxz + dyz)/2 − dz² is +0.01, with z along the axis of Vzz. These counts move charge from anions to cations, so they compare only between sites with like neighbours, and to about 0.03 electron. A positive imbalance makes Vzz more positive, but uneven p orbitals, which aren't counted, often outweigh it.", "The isomer shift is against a source in Pt, from the density at the nucleus by a straight line that is fitted to the measured shifts of 12 sites. It misses those by nearly a fifth of their range, so the shift isn't given as a value."]}, "run_times": {"this_property": ["r²SCAN single point with electric field gradients (10 atoms, 1,078 k-points): 79 s on 4 vCPUs (Intel Xeon).", "r²SCAN single point with electric field gradients on a coarser k-mesh as a check (10 atoms, 504 k-points): 29 s on 4 vCPUs (Intel Xeon).", "r²SCAN single point (10 atoms, 252 k-points): 40 s on 4 vCPUs (AMD EPYC).", "Together these used 9.9 vCPU-minutes."]}}